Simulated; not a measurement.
{"material": "P2₁2₁2 Pd₇Se₄(100) on Fm-3m HfC(100)", "family": "joints between two conductors", "design": {"substrate": "HfC", "film": "Pd7Se4", "fit": 1}, "method": "One abrupt interface between two stoichiometric slabs in vacuum, at 0 K, with the film strained to the substrate. Indices are on the axes of each space group's standard setting. Each crystal was relaxed beforehand in r²SCAN+rVV10 in VASP. The learned potential PET-MAD ranked its faces and endings, and with D3 chose the arrangement, and but for magnetic metals and some other magnets set the film's thinning and inner displacements and each slab's far face, which DFT holds as they are. r²SCAN+rVV10 in our DFT code (PAW, 480 eV, dipole correction) relaxed up to 6 Å on each side of the interface, and the same atoms of each slab alone, for up to three pairs of endings. The values are those of the pair with the highest work of separation less the cost of its two cuts, which is the potential's less what the bare slabs gain in DFT.", "check_against_measurements": {"summary": "The works were compared with published values for 30 pairs. The 6 pairs of solid elements, whose values rest on estimated surface energies, were 0.27 J/m² off (root mean square), but the 24 of a metal on a carbide, nitride or boride, mostly measured as liquid drops and then raised by 28% (the median by which the solid metals' calculated surface energies exceed their liquids' measured surface tensions), were 1.3 J/m² too high on average, and their differences hardly beat predicting none (1.15 against 1.26 J/m²). The work functions of 41 faces, nearly all of elements, were 0.31 eV off, and 0.11 eV too low on average. Works between other compounds, and the distance, are unchecked. About a fifth of the library was added after this comparison: most of its magnets, ordered alloys and semimetals, every crystal of over 24 atoms, and those with Pr, Nd or a noble gas.", "properties": {"work of separation": {"bar": "missed, with an error in a change of 1.18 J/m², against a bar of 0.45 and 1.44 for predicting no change", "least_change_taken_as_resolved": "1.45 J/m²"}, "contact potential": {"bar": "missed, with an error in a change of 0.41 eV, against a bar of 0.30 and 0.82 for predicting no change", "least_change_taken_as_resolved": "0.45 eV"}}}, "warnings": ["Nothing tests how far the two crystals would react in time, or whether this interface could be grown. Other faces, endings or oxygen contents can give very different values."], "caution": "Some of these results are doubtful; see the notes after them.", "substrate": {"formula": "HfC", "space_group": "Fm-3m", "lattice_lengths_A": [4.632, 4.632, 4.632], "face": "(100)", "cells_in_the_ending": 1, "outer_planes_before_relaxing": "HfC, HfC at 2.3 Å", "on_the_relaxed_bare_face": "each element's outermost atom lies at a depth of 0.0 Å for C and 0.1 Å for Hf", "bare_work_function_eV": 4.22}, "film": {"formula": "Pd7Se4", "space_group": "P2_12_12", "lattice_lengths_A": [6.988, 10.298, 5.315], "face": "(100)", "cells_in_the_ending": 1, "outer_planes_before_relaxing": "Pd, PdSe at 0.9 Å, Pd₂ at 1.4 Å, PdSe₂ at 2.2 Å", "on_the_relaxed_bare_face": "each element's outermost atom lies at a depth of 0.0 Å for Se and 0.5 Å for Pd", "note": "The lattice lengths are the unstrained crystal's, and the bare levels the strained film's.", "bare_work_function_eV": 5.1}, "fit": "2 cells of Pd₇Se₄(100) on 10 of HfC(100), with [001] along [01-2], in 107.3 Å² and 188 atoms; the film is strained by +0.6% and −2.6% in the plane and +2.0% along its normal", "values": {"work_of_separation_J_per_m2": 2.2, "shortest_distance_across_A": 2.02, "contact_potential_eV": 0.89}, "standard_errors": {}, "definitions": {"work_of_separation_J_per_m2": "The energy to part the interface into two relaxed slabs, with the film still strained.", "shortest_distance_across_A": "The shortest distance between an atom of the substrate and one of the film.", "contact_potential_eV": "The film's work function less the substrate's, on the bare faces that join."}, "search": ["the learned potential PET-MAD, with D3's dispersion, relaxed 48 placings of 3 pairs of endings, and has a work of separation of 2.26 J/m² for this one", "HfC ends, before relaxing and in one cell of its face, in HfC, HfC at 2.3 Å", "Pd₇Se₄ ends, before relaxing and in one cell of its face, in Pd, PdSe at 0.9 Å, Pd₂ at 1.4 Å, PdSe₂ at 2.2 Å", "Pd₇Se₄ is chiral, and the search may have laid it in either hand"], "other_endings": ["in the same DFT with Pd₇Se₄ ending in PdSe, Pd₂ at 0.6 Å, PdSe₂ at 1.3 Å, Pd₂ at 2.1 Å, which ranks 0.31 J/m² behind: contact potential +0.83 eV and work of separation 1.97 J/m², with a bare work function of 5.05 eV for Pd₇Se₄ and Se–C nearest across (its joined cell's furthest atom, of Pd, moved 1.90 Å; less sure, for a rearranged joined cell and a rearranged bare slab)", "in the same DFT with Pd₇Se₄ ending in Se, Pd₂ at 0.5 Å, PdSe₂ at 1.2 Å, Pd₂ at 2.0 Å, which ranks 0.62 J/m² behind: contact potential +0.93 eV and work of separation 1.65 J/m², with a bare work function of 5.15 eV for Pd₇Se₄ and Se–C nearest across (its joined cell's furthest atom, of Pd, moved 2.08 Å; less sure, for a rearranged joined cell)"], "bonding": "shortest distance across 2.02 Å (Pd–C, the film's atom first); contacts within 1.17 times their covalent radii and 0.7 Å of both atoms' shortest: Pd–C 7.5 per nm² at 2.02–2.44 Å, Se–Hf 3.7 per nm² at 2.78–3.33 Å, Pd–Hf 1.9 per nm² at 2.86–3.01 Å", "structure": {"cell_A": [[3.275, 9.826, 0.0], [-9.826, 3.275, 0.0], [0.0, 0.0, 38.4]], "symbols": "Hf C Hf C Hf C Hf C Hf C Hf C Hf C Hf C Hf C Hf C Hf C Hf C Hf C Hf C Hf C Hf C Hf C Hf C Hf C Hf C Hf C Hf C Hf C Hf C Hf C Hf C Hf C Hf C Hf C Hf C Hf C Hf C Hf C Hf C Hf C Hf C Hf C Hf C Hf C Hf C Hf C Hf C Hf C Hf C Hf C Hf C Hf C Hf C Hf C Hf C Se Pd Pd Pd Se Se Pd Pd Se Pd Pd Se Pd Pd Pd Se Se Pd Pd Se Pd Pd Se Pd Pd Pd Se Se Pd Pd Se Pd Pd Se Pd Pd Pd Se Se Pd Pd Se Pd Pd Se Pd Pd Pd Se Se Pd Pd Se Pd Pd Se Pd Pd Pd Se Se Pd Pd Se Pd Pd Se Pd Pd Pd Se Se Pd Pd Se Pd Pd Se Pd Pd Pd Se Se Pd Pd Se Pd Pd", "substrate_atoms": 100, "positions_from_the_learned_potential_A": [[-6.55, 3.28, 7.05], [-4.91, 4.91, 6.97], [-4.91, 4.91, 9.31], [-6.55, 3.27, 9.25], [-6.55, 3.28, 11.58], [-4.91, 4.91, 11.58], [-4.92, 4.91, 13.89], [-6.55, 3.27, 13.9], [-6.55, 3.28, 16.13], [-4.92, 4.92, 16.14], [-6.55, 6.55, 7.05], [-4.91, 8.19, 6.97], [-4.91, 8.19, 9.31], [-6.55, 6.55, 9.25], [-6.55, 6.55, 11.58], [-4.91, 8.19, 11.58], [-4.89, 8.18, 13.89], [-6.54, 6.55, 13.9], [-6.57, 6.59, 16.14], [-4.9, 8.18, 16.18], [-6.55, 9.83, 7.05], [-4.91, 11.46, 6.97], [-4.91, 11.46, 9.31], [-6.55, 9.82, 9.25], [-6.55, 9.83, 11.58], [-4.91, 11.46, 11.58], [-4.91, 11.46, 13.88], [-6.54, 9.82, 13.9], [-6.57, 9.79, 16.13], [-4.9, 11.46, 16.08], [-3.28, 3.28, 7.05], [-1.64, 4.91, 6.97], [-1.64, 4.91, 9.31], [-3.28, 3.27, 9.25], [-3.28, 3.28, 11.58], [-1.64, 4.91, 11.58], [-1.63, 4.92, 13.85], [-3.28, 3.27, 13.91], [-3.25, 3.32, 16.17], [-1.63, 4.92, 16.08], [-3.28, 6.55, 7.05], [-1.64, 8.19, 6.97], [-1.64, 8.19, 9.31], [-3.28, 6.55, 9.25], [-3.28, 6.55, 11.58], [-1.64, 8.19, 11.58], [-1.62, 8.19, 13.9], [-3.28, 6.55, 13.9], [-3.24, 6.49, 16.15], [-1.62, 8.17, 16.14], [-3.28, 9.83, 7.05], [-1.64, 11.46, 6.97], [-4.91, 1.64, 9.31], [-3.28, 9.82, 9.25], [-3.28, 9.83, 11.58], [-4.91, 1.64, 11.58], [-4.9, 1.64, 13.91], [-3.26, 9.82, 13.92], [-3.26, 9.81, 16.17], [-4.92, 1.65, 16.22], [3.27, 9.83, 7.05], [-8.19, 4.91, 6.97], [-8.19, 4.91, 9.31], [3.27, 9.82, 9.25], [0.0, 0.0, 11.58], [-8.19, 4.91, 11.58], [-8.2, 4.91, 13.87], [3.26, 9.83, 13.9], [3.27, 9.82, 16.17], [-8.21, 4.91, 16.06], [-0.0, 3.28, 7.05], [1.64, 4.91, 6.97], [-8.19, 8.19, 9.31], [-0.0, 3.27, 9.25], [-0.0, 3.28, 11.58], [-8.19, 8.19, 11.58], [-8.18, 8.19, 13.85], [-0.01, 3.27, 13.9], [-0.01, 3.33, 16.14], [-8.16, 8.17, 16.1], [-0.0, 6.55, 7.05], [1.64, 8.19, 6.97], [1.64, 8.19, 9.31], [-0.0, 6.55, 9.25], [-0.0, 6.55, 11.58], [1.64, 8.19, 11.58], [1.63, 8.2, 13.9], [0.01, 6.55, 13.88], [0.01, 6.49, 16.15], [1.64, 8.18, 16.11], [-0.0, 9.83, 7.05], [-1.64, 1.63, 6.97], [-1.64, 1.64, 9.31], [-0.0, 9.82, 9.25], [-0.0, 9.83, 11.58], [-1.64, 1.64, 11.58], [-1.65, 1.64, 13.9], [0.0, 9.84, 13.95], [-0.0, 9.85, 16.26], [-1.66, 1.68, 16.24], [-4.93, 3.75, 31.43], [-5.4, 7.64, 30.91], [-0.1, 4.06, 30.57], [-2.89, 3.06, 30.2], [-2.01, 5.57, 30.31], [-7.52, 6.41, 30.62], [-4.53, 5.4, 29.73], [-7.84, 8.48, 29.39], [-0.69, 2.39, 28.96], [-7.01, 4.6, 29.01], [-1.03, 6.16, 28.07], [-4.67, 7.28, 28.09], [-4.26, 3.53, 27.67], [0.39, 3.9, 27.38], [-6.7, 8.06, 26.76], [-7.53, 5.61, 26.77], [-2.45, 4.78, 26.73], [-5.05, 5.73, 26.16], [-1.62, 2.7, 25.9], [0.92, 5.44, 25.53], [-2.6, 6.82, 25.44], [-8.67, 5.02, 24.57], [-5.02, 4.0, 24.46], [-5.44, 7.7, 24.13], [-0.19, 4.07, 23.84], [-2.91, 3.28, 23.22], [-2.02, 5.72, 23.09], [-7.25, 6.45, 23.25], [-4.42, 5.65, 22.56], [-8.06, 8.51, 22.34], [-0.74, 2.61, 21.95], [-6.77, 4.43, 21.99], [-1.07, 6.16, 20.64], [-4.42, 7.47, 20.77], [-4.26, 3.74, 20.53], [0.38, 3.76, 20.13], [-6.89, 8.23, 19.75], [-7.01, 5.76, 19.96], [-2.69, 4.83, 19.1], [-5.23, 5.02, 18.23], [-1.77, 2.57, 18.48], [0.54, 5.82, 18.77], [-4.54, 8.02, 18.25], [-8.11, 4.88, 18.08], [-3.29, 8.66, 31.43], [-7.04, 2.72, 30.91], [1.54, 8.97, 30.57], [-1.26, 7.97, 30.2], [-0.37, 10.48, 30.31], [-5.89, 11.32, 30.62], [-2.89, 10.32, 29.73], [-9.48, 3.57, 29.39], [0.94, 7.3, 28.96], [-5.37, 9.51, 29.01], [-2.67, 1.25, 28.07], [-6.3, 2.36, 28.09], [-2.63, 8.45, 27.67], [2.03, 8.82, 27.38], [-8.34, 3.14, 26.76], [-5.89, 10.52, 26.77], [-0.81, 9.69, 26.73], [-3.41, 10.64, 26.16], [0.02, 7.62, 25.9], [-0.72, 0.52, 25.53], [-4.23, 1.91, 25.44], [-7.04, 9.94, 24.57], [-3.39, 8.91, 24.46], [-7.08, 2.79, 24.13], [1.45, 8.98, 23.84], [-1.28, 8.14, 23.25], [-0.4, 10.64, 23.2], [-5.66, 11.41, 23.28], [-2.86, 10.47, 22.63], [-9.65, 3.73, 22.46], [0.69, 7.37, 22.02], [-5.31, 9.37, 21.98], [-2.7, 1.54, 20.95], [-6.11, 2.24, 20.78], [-2.4, 8.7, 20.59], [1.84, 8.99, 20.65], [-8.31, 3.09, 20.18], [-6.19, 10.57, 20.03], [-0.52, 9.8, 19.37], [-4.9, 11.26, 18.08], [-1.69, 7.85, 18.16], [-0.44, 0.53, 18.86], [-5.11, 1.92, 18.34], [1.67, 7.99, 18.14]], "relaxed_positions_A": [[-6.55, 3.28, 7.05], [-4.91, 4.91, 6.97], [-4.91, 4.91, 9.31], [-6.55, 3.27, 9.25], [-6.55, 3.28, 11.58], [-4.91, 4.91, 11.58], [-4.91, 4.91, 13.9], [-6.54, 3.27, 13.9], [-6.55, 3.28, 16.16], [-4.9, 4.92, 16.15], [-6.55, 6.55, 7.05], [-4.91, 8.19, 6.97], [-4.91, 8.19, 9.31], [-6.55, 6.55, 9.25], [-6.55, 6.55, 11.58], [-4.91, 8.19, 11.58], [-4.9, 8.18, 13.9], [-6.54, 6.55, 13.89], [-6.56, 6.58, 16.14], [-4.91, 8.18, 16.16], [-6.55, 9.83, 7.05], [-4.91, 11.46, 6.97], [-4.91, 11.46, 9.31], [-6.55, 9.82, 9.25], [-6.55, 9.83, 11.58], [-4.91, 11.46, 11.58], [-4.91, 11.46, 13.89], [-6.55, 9.82, 13.89], [-6.54, 9.79, 16.16], [-4.88, 11.46, 16.1], [-3.28, 3.28, 7.05], [-1.64, 4.91, 6.97], [-1.64, 4.91, 9.31], [-3.28, 3.27, 9.25], [-3.28, 3.28, 11.58], [-1.64, 4.91, 11.58], [-1.63, 4.92, 13.88], [-3.28, 3.27, 13.91], [-3.27, 3.31, 16.21], [-1.64, 4.92, 16.11], [-3.28, 6.55, 7.05], [-1.64, 8.19, 6.97], [-1.64, 8.19, 9.31], [-3.28, 6.55, 9.25], [-3.28, 6.55, 11.58], [-1.64, 8.19, 11.58], [-1.63, 8.19, 13.91], [-3.27, 6.55, 13.89], [-3.25, 6.52, 16.17], [-1.62, 8.17, 16.13], [-3.28, 9.83, 7.05], [-1.64, 11.46, 6.97], [-4.91, 1.64, 9.31], [-3.28, 9.82, 9.25], [-3.28, 9.83, 11.58], [-4.91, 1.64, 11.58], [-4.9, 1.64, 13.91], [-3.26, 9.82, 13.91], [-3.26, 9.81, 16.19], [-4.92, 1.64, 16.22], [3.27, 9.83, 7.05], [-8.19, 4.91, 6.97], [-8.19, 4.91, 9.31], [3.27, 9.82, 9.25], [0.0, 0.0, 11.58], [-8.19, 4.91, 11.58], [-8.2, 4.91, 13.88], [3.26, 9.83, 13.9], [3.28, 9.82, 16.19], [-8.21, 4.92, 16.06], [-0.0, 3.28, 7.05], [1.64, 4.91, 6.97], [-8.19, 8.19, 9.31], [-0.0, 3.27, 9.25], [0.0, 3.28, 11.58], [-8.19, 8.19, 11.58], [-8.19, 8.2, 13.87], [-0.01, 3.28, 13.9], [-0.01, 3.32, 16.17], [-8.15, 8.17, 16.13], [-0.0, 6.55, 7.05], [1.64, 8.19, 6.97], [1.64, 8.19, 9.31], [-0.0, 6.55, 9.25], [0.0, 6.55, 11.58], [1.64, 8.19, 11.58], [1.64, 8.2, 13.9], [0.01, 6.55, 13.88], [0.01, 6.52, 16.17], [1.64, 8.19, 16.11], [-0.0, 9.83, 7.05], [-1.64, 1.63, 6.97], [-1.64, 1.64, 9.31], [-0.0, 9.82, 9.25], [0.0, 9.83, 11.58], [-1.64, 1.64, 11.58], [-1.65, 1.64, 13.91], [0.0, 9.84, 13.94], [-0.01, 9.84, 16.27], [-1.66, 1.68, 16.24], [-4.97, 3.74, 31.45], [-5.44, 7.63, 30.93], [-0.14, 4.05, 30.59], [-2.93, 3.05, 30.21], [-2.05, 5.56, 30.32], [-7.56, 6.4, 30.64], [-4.57, 5.39, 29.74], [-7.88, 8.47, 29.41], [-0.73, 2.38, 28.97], [-7.05, 4.59, 29.03], [-1.07, 6.15, 28.09], [-4.71, 7.27, 28.1], [-4.31, 3.52, 27.69], [0.35, 3.89, 27.4], [-6.74, 8.05, 26.78], [-7.57, 5.6, 26.79], [-2.49, 4.77, 26.75], [-5.09, 5.72, 26.18], [-1.66, 2.69, 25.92], [0.88, 5.43, 25.55], [-2.64, 6.81, 25.46], [-8.71, 5.01, 24.59], [-5.06, 3.99, 24.47], [-5.48, 7.69, 24.14], [-0.23, 4.06, 23.86], [-2.95, 3.27, 23.22], [-2.07, 5.7, 23.1], [-7.29, 6.43, 23.27], [-4.49, 5.65, 22.59], [-8.13, 8.49, 22.35], [-0.75, 2.58, 22.0], [-6.78, 4.39, 22.02], [-1.09, 6.18, 20.64], [-4.44, 7.49, 20.75], [-4.34, 3.74, 20.56], [0.32, 3.8, 20.19], [-6.93, 8.19, 19.82], [-6.98, 5.7, 19.98], [-2.7, 4.76, 19.15], [-5.21, 5.06, 18.23], [-1.74, 2.57, 18.52], [0.56, 5.81, 18.81], [-4.62, 8.05, 18.24], [-8.13, 4.91, 18.08], [-3.33, 8.65, 31.45], [-7.08, 2.71, 30.93], [1.5, 8.96, 30.59], [-1.3, 7.96, 30.21], [-0.41, 10.47, 30.32], [-5.93, 11.31, 30.64], [-2.93, 10.31, 29.74], [-9.52, 3.56, 29.41], [0.9, 7.29, 28.97], [-5.41, 9.5, 29.03], [-2.71, 1.24, 28.09], [-6.34, 2.35, 28.1], [-2.67, 8.44, 27.69], [1.99, 8.81, 27.4], [-8.38, 3.13, 26.78], [-5.93, 10.51, 26.79], [-0.85, 9.68, 26.75], [-3.45, 10.63, 26.18], [-0.02, 7.61, 25.92], [-0.76, 0.51, 25.55], [-4.27, 1.9, 25.46], [-7.08, 9.93, 24.59], [-3.43, 8.9, 24.47], [-7.12, 2.78, 24.14], [1.41, 8.97, 23.86], [-1.31, 8.12, 23.23], [-0.46, 10.64, 23.19], [-5.69, 11.38, 23.3], [-2.93, 10.45, 22.64], [-9.69, 3.68, 22.47], [0.68, 7.38, 22.05], [-5.36, 9.37, 22.0], [-2.73, 1.62, 20.92], [-6.16, 2.16, 20.75], [-2.41, 8.7, 20.58], [1.78, 9.03, 20.64], [-8.31, 3.11, 20.15], [-6.25, 10.58, 20.02], [-0.48, 9.75, 19.44], [-4.85, 11.19, 18.12], [-1.63, 7.85, 18.17], [-0.43, 0.56, 18.9], [-5.09, 1.84, 18.34], [1.72, 7.98, 18.15]], "largest_force_eV_per_A": 0.024}, "notes_on_the_results": {"warnings": ["The joined cell has rearranged, moving an atom of Pd in Pd₇Se₄ by 2.3 Å, and another search could end elsewhere.", "Alone, the slab of Pd₇Se₄ has rearranged, moving an atom of Pd by 2.8 Å. Its bare levels are that slab's, and the work is measured against it."]}, "run_times": ["structure search with the learned potential PET-MAD and D3 (188 atoms): 434 s on 16 vCPUs (AMD EPYC).", "r²SCAN+rVV10 relaxation of a slab in our DFT code, 7 runs (88 to 188 atoms): 119 to 2,430 s each on 16 vCPUs (AMD EPYC, Intel Xeon).", "r²SCAN+rVV10 single point of a slab in our DFT code, 3 runs (188 atoms): 346 to 544 s each on 60 vCPUs (AMD EPYC, Intel Xeon).", "r²SCAN+rVV10 single point of a slab in our DFT code, 4 runs (88 to 100 atoms): 152 to 234 s each on 16 vCPUs (AMD EPYC)."]}